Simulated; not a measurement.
{"formula": "C4H10N4O2", "space_group": "P-1", "property": "spin–orbit splittings at the band edges", "method": {"name": "r²SCAN with spin–orbit coupling", "program": "dft", "known_error": "In our tests on 11 semiconductors with no atom heavier than tellurium, r²SCAN's split-off energies were typically 5% under the measured ones (in Carrier and Wei, arXiv:cond-mat/0403409), while its gaps are usually too narrow, and its spin splittings have had only one test against measurement (Sakano et al., arXiv:1205.3005)."}, "notes": ["The bands, and so the gap, were made self-consistent with spin–orbit coupling, with no atom moved.", "The crystal has an inversion, which with time reversal keeps every level twofold, so no band's spins are split.", "Coordinates of k are in the reciprocal axes of the conventional cell.", "The remaining notes are on the crystal's structure and ground state.", "In a crystal of molecules, the gap in r²SCAN+rVV10 was typically 35 to 45% narrower than by G₀W₀ in our tests."], "structure": {"cell": {"a": 5.022, "b": 7.807, "c": 8.816, "alpha": 82.93, "beta": 78.18, "gamma": 72.65}, "sites": [["C", "2i", 0.0936, 0.1179, 0.1224], ["C", "2i", 0.1751, 0.2111, 0.9623], ["C", "2i", 0.3155, 0.3315, 0.1494], ["C", "2i", 0.3408, 0.2614, 0.576], ["H", "2i", 0.0126, 0.6968, 0.0778], ["H", "2i", 0.032, 0.4821, 0.6469], ["H", "2i", 0.1291, 0.8801, 0.8538], ["H", "2i", 0.1432, 0.1986, 0.3424], ["H", "2i", 0.2237, 0.9782, 0.1333], ["H", "2i", 0.2343, 0.7615, 0.4261], ["H", "2i", 0.2838, 0.1155, 0.8738], ["H", "2i", 0.3101, 0.9442, 0.4846], ["H", "2i", 0.3694, 0.4941, 0.6543], ["H", "2i", 0.4277, 0.4031, 0.9172], ["O", "2i", 0.1707, 0.1817, 0.5514], ["O", "2i", 0.4065, 0.4325, 0.2117], ["N", "2i", 0.1487, 0.229, 0.2263], ["N", "2i", 0.2445, 0.4319, 0.6189], ["N", "2i", 0.362, 0.3087, -0.0054], ["N", "2i", 0.3811, 0.8213, 0.4393]], "relaxed_in": "r²SCAN+rVV10", "starting_structure": "a measured one from the Crystallography Open Database"}, "values": {"r²SCAN_gap_without_the_coupling_eV": 5.35, "r²SCAN_gap_with_the_coupling_eV": 5.35, "valence_top_at": "zone-boundary point k = (0, 0.5, 0)", "conduction_bottom_at": "Γ", "valence_spin_splitting_meV": 0, "valence_spin_splitting_coefficient_α_eV_Å": 0, "conduction_spin_splitting_meV": 0, "conduction_spin_splitting_coefficient_α_eV_Å": 0}, "ground_state": {"method": "r²SCAN+rVV10", "program": "dft", "energy_above_hull_meV_per_atom": 67, "magnetic_order": "none"}, "notes_on_the_results": {"notes": ["Without the coupling, neither edge is a threefold level that lies clear of the other bands, so no split-off energy is given.", "The remaining notes are on the crystal's structure and ground state.", "Its volume ends 8% smaller than in the measured structure from which it began. The calculation leaves out thermal and zero-point expansion."]}, "run_times": {"this_property": ["r²SCAN single point, 2 runs (40 atoms): 5 s (32 k-points) and 16 s (140 k-points) on 16 vCPUs.", "r²SCAN single point with band energies, 3 runs (40 atoms, 32 k-points): from 6 s (bands at 15 k-points) to 18 s (bands at 115 k-points) on 16 vCPUs, summing to 36 s.", "r²SCAN+SOC single point with band energies (40 atoms, 32 k-points, with a search for the band edges over many further k-points): 76 s on 16 vCPUs (Intel Xeon).", "Together these used 35 vCPU-minutes."]}}